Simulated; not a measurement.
{"formula": "Ba4PN", "space_group": "P2/m", "property": "one free layer's structure and bands, and the energy to peel it off the crystal", "method": {"name": "r²SCAN+rVV10", "program": "dft", "known_error": "In our tests its exfoliation energies lay within the wide scatter of measurements for three crystals and 35% under the one measurement for a fourth, and of gapless layers only graphene has been compared, whose work function it put 0.3 eV too low."}, "notes": ["The layer's values leave out spin–orbit coupling.", "The layer was relaxed with about 14 Å of vacuum between its images, keeping its symmetry, and wasn't tested for distortions or unstable vibrations. Its cell is converged to about 0.3% by its stress, with any steps made between relaxations in fixed cells.", "The space group and the ground state are the bulk crystal's, as are the sizes of the errors in the later notes, though their warnings about the method hold for the layer too."], "caution": "Some of these results are doubtful; see the notes after them.", "values": {"exfoliation_energy_meV_per_Å2": 41.8, "exfoliation_energy_meV_per_atom": 225, "layer_band_gap_eV": 0.0, "layer_states_at_fermi_level_per_eV_per_atom": 1.19, "layer_work_function_eV": 3.07, "layer_magnetic_order": "none", "layer_thickness_between_outermost_nuclei_Å": 3.26, "layer_strain_when_freed_percent": {"least": -0.8, "greatest": 0.3}, "layer_spacing_in_the_crystal_Å": 7.8, "shortest_contact_between_layers_Å": 5.14}, "structure": {"free_layer": {"layer_group_in_its_standard_setting": "p2/m11", "cell": {"a": 4.25, "b": 7.563, "gamma": 90.0}, "columns": ["element", "x", "y", "height_Å"], "atoms": [["Ba", 0.5, 0.7928, -1.629], ["Ba", 0.0, 0.3551, -1.511], ["Ba", 0.0, 0.645, 1.511], ["Ba", 0.5, 0.2072, 1.629], ["P", 0.0, 0.0, 0.0], ["N", 0.5, 0.5, 0.0]], "relaxed_in": "r²SCAN+rVV10"}, "bulk_crystal": {"cell": {"a": 7.54, "b": 4.284, "c": 8.068, "beta": 104.74}, "sites": [["Ba", "2m", 0.3044, 0, 0.8045], ["Ba", "2n", 0.2595, 0.5, 0.2101], ["P", "1a", 0, 0, 0], ["N", "1e", 0.5, 0.5, 0]], "relaxed_in": "r²SCAN+rVV10", "starting_structure": "a calculated one from the Alexandria database"}}, "ground_state": {"method": "r²SCAN+rVV10", "program": "dft", "energy_above_hull_meV_per_atom": 81, "magnetic_order": "none"}, "notes_on_the_results": {"notes": ["Those differ slightly, which adds to the error of any difference between the runs, and can by itself fail a check.", "The shortest contact between the crystal's layers is Ba–Ba, which may be partly a chemical bond, unlike those in the van der Waals crystals of our tests."]}, "run_times": {"this_property": ["r²SCAN+rVV10 single point, 7 runs (6 atoms, 936 k-points): 15 to 29 s each on 16 vCPUs, summing to 2.4 min.", "r²SCAN+rVV10 single point, 2 runs (6 atoms, 104 k-points, cell with vacuum): 49 to 55 s each on 4 vCPUs (AMD EPYC).", "r²SCAN+rVV10 relaxation in a fixed cell, 4 runs (6 atoms, 104 k-points, cell with vacuum): from 38 s (3 steps) to 81 s (6 steps) on 16 vCPUs (AMD EPYC), summing to 3.4 min.", "r²SCAN+rVV10 single point with band energies (6 atoms, 104 k-points, bands at 146 k-points, cell with vacuum): 25 s on 16 vCPUs (AMD EPYC).", "Together these used 1.8 vCPU-hours."]}}